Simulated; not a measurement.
{"formula": "K3NpSb2Se6", "space_group": "C2/m", "property": "effective masses", "method": {"name": "r²SCAN+rVV10 without spin–orbit coupling or phonons, as the bare bands' conductivity masses, averaged over each edge's carriers at 300 K", "program": "The DFT code and BoltzTraP2 26.3.1"}, "notes": ["A carrier's mass is the harmonic mean over directions.", "The distance to the next band is the least at one k-point, among the states within 0.1 eV of the edge.", "The moments are held in their order, which a real crystal may have lost at 300 K. Another order, even of nearly the same energy, can halve or double a heavy mass.", "Values are capped at 50 mₑ. A heavier mass is only rough, and the interpolation's noise can make it far too light.", "In reality an actinide's 5f bands are much changed by spin–orbit coupling and by correlation, which are left out, so the figures for any edge that is made of them are only a rough guide.", "The remaining notes are on the crystal's structure and ground state.", "A partly filled 5f shell has several states in r²SCAN, and a calculation can end in one that is up to 0.1 eV per atom above the lowest, with another gap and another ranking of the magnetic orders.", "The ground state's moments on neptunium are the spins alone, without the orbital moments that spin–orbit coupling brings. The real moments on neptunium, and their order, may be quite different, or they may vanish.", "r²SCAN puts the filled 5f levels of neptunium too high and the empty ones too low, so the real gap may be much wider than r²SCAN's.", "With spin–orbit coupling a gap in r²SCAN+rVV10 is usually too narrow, so it needn't be nearer the real one than the gap without.", "r²SCAN+rVV10 can choose the wrong magnetic order, or give one to a crystal that really has none."], "caution": "Some of these results are doubtful; see the notes after them.", "structure": {"cell": {"a": 7.324, "b": 12.686, "c": 7.966, "beta": 107.85}, "sites": [["K", "2a", 0, 0, 0], ["K", "4g", 0, 0.3336, 0], ["Np", "2d", 0, 0.5, 0.5], ["Sb", "4h", 0, 0.1668, 0.5], ["Se", "4i", 0.2322, 0, 0.711], ["Se", "8j", 0.2394, 0.3309, 0.711]], "relaxed_in": "r²SCAN+rVV10", "starting_structure": "a calculated one from the Alexandria database"}, "values": {"electron_mass_mₑ": 0.7, "electron_masses_by_direction_mₑ": {"along a": 0.47, "along b": 0.48, "normal to the ab plane": 11}, "electron_density_of_states_mass_mₑ": 1.1, "effective_density_of_conduction_states_at_300_K_per_cm3": 3.1e+19, "distance_to_the_next_conduction_band_of_its_spin_eV": 0.3, "hole_mass_mₑ": 36, "hole_masses_by_direction_mₑ": {"along [101]": 14, "at 5° from [10−1]": "over 50", "along b": "over 50"}, "hole_density_of_states_mass_mₑ": 12, "effective_density_of_valence_states_at_300_K_per_cm3": 1e+21, "distance_to_the_next_valence_band_of_its_spin_eV": 0.1}, "ground_state": {"method": "r²SCAN+rVV10", "program": "dft", "energy_above_hull_meV_per_atom": 16, "magnetic_order": "antiferromagnetic"}, "notes_on_the_results": {"notes": ["Holes: 14.4 mₑ along [101], 73 at 5° from [10−1] and 1600 along b, with a harmonic mean of 35.8. Their density-of-states mass, with all bands and valleys, is 12.0 mₑ. At the edge's own wavevector, the next band of its spin lies 0.21 eV lower. Among the states within 0.1 eV of the edge, that vertical distance falls to about 0.10 eV.", "HSE06 puts a band edge in another valley, so the masses may differ from these.", "The gap of these bands, 1.13 eV, is well under HSE06's, 2.00, so their edges may be other states than the real ones, or have other shapes.", "The magnetic cell is twice as large as the crystal's primitive cell. That folds the bands, so the next band can be the same one, brought from another wavevector.", "The remaining notes are on the crystal's structure and ground state.", "The ground state's band edges weren't searched for again with spin–orbit coupling, so its gap with that may be too wide."], "on_the_method": {"known_error": "We have no test on magnets or on bands as narrow as its holes', whose masses depend strongly on the functional, and whose real carriers often hop as small polarons."}}, "run_times": {"this_property": ["r²SCAN+rVV10 single point with band energies, 5 runs (24 atoms, 60 k-points, spin-polarised): from 3.3 min to 11 min (both of those: bands at 320 k-points) on 16 vCPUs, summing to 36 min.", "BoltzTraP2, band interpolation and Boltzmann transport (24 atoms, 12 bands, 415 irreducible k-points): 5 s on 4 vCPUs (Intel Xeon).", "Together these used 9.7 vCPU-hours."]}}